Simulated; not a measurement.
{"step": "BHN(CH3)2* → N(CH3)2* + BH*", "face": "W(110)", "about": "Part of a network of reactions for the thermal atomic layer deposition of W on itself. The slab was cut from the crystal at rev-vdW-DF2's lattice (a = 3.172 Å), and is 6.7 Å thick, with its lowest 50% of atoms held. In rev-vdW-DF2's tests of this slab with Cl, CO and an adatom, a finer k-mesh than the energies' moved an energy of adsorption by up to 0.04 eV (2.1%), a wider cell (where the site was the same) by 0.010 eV (0.5%), and more held layers by 0.02 eV (0.8%), where the percentages are of those energies' mean size.", "method": "Plane-wave PAW DFT in our DFT code. rev-vdW-DF2 made the structures and vibrations, from starts that learned potentials proposed, and r²SCAN+rVV10, optB88-vdW and RPBE are single points on those structures. optB88-vdW is close kin to rev-vdW-DF2, so their agreement shows little, and RPBE has no dispersion, so it binds large fragments too weakly. A star marks what is adsorbed. Each fragment is alone in its cell on a clean face, where a film that grows is crowded and rough. Energies are electronic, with no zero-point energy unless they say so. The slab is W64, with its lowest 32 atoms held, in a cell of 1.14 nm² by 25 Å, with a dipole correction. Its k-mesh is 3×3 for structures and 3×3 for energies, which are extrapolated from a Gaussian smearing of 0.2 eV. Each energy had a search for lower electronic states. rev-vdW-DF2's also tested for a magnet, and the other methods have spin only where it found one. Wavenumbers are with the slab held still, so by the reduced mass the stretch of a bond to one of its atoms is too low, by up to about half where that atom is much the lighter. Reactants and products are each at their lowest found, and apart, from runs that aren't among those timed here. Atoms count as bonded within 1.22 times the sum of their covalent radii plus 0.1 Å, and hollows of different stacking aren't told apart.", "search": "The learned potential PET-MAD began 18 scans and 40 guesses with the bonds half made, and refined the lowest, which it also tried at 24 other places. Another learned potential climbed from 32 copies of the lowest tops. DFT tried 1 of the lowest paths, and a lower one may exist. Moves between sites and conformers are taken to be faster than the step. One calculator jumped between all these structures, which is the likely cause of any warning on its trajectory's energy.", "known_errors": ["Against 15 barriers of small molecules on Ru, Rh, Ir and NiAl, derived from measurements (three are those of functionals that match molecular beams, one of them RPBE), the mean absolute error was 0.41 eV (46% of the mean size) in rev-vdW-DF2, 0.50 (55%) in r²SCAN+rVV10, 0.35 (39%) in optB88-vdW and 0.16 (18%) in RPBE. On average rev-vdW-DF2 put the 7 from the gas 0.56 eV (77%) too low, the 5 splittings on the surface 0.29 eV (31%) too low and the 3 recombinations 0.28 eV (22%) too high. In rev-vdW-DF2, 29 differences between them of over 0.2 eV (0.87 on average) were 58% off, and 86% had the right sign. So rev-vdW-DF2 missed our pass mark (0.2 eV and 25%, with differences under 50% off and 85% right in sign). RPBE met it. Trends between faces are barely tested. No measured case had a halogen, a precursor or a large ligand, or was on Mo or a silicide.", "A random 162 steps were searched again on PET-MAD alone, about three times as hard and from another seed. In rev-vdW-DF2 its top was over 0.1 eV lower (about 14% of a typical barrier) in 24, and that much higher in 11. Only 10 of the lower ones were converged saddles that lead to the products, and those were at most 0.5 eV lower.", "As a test of the program alone, VASP made r²SCAN+rVV10 single points on the same structures for 1099 steps of smaller fragments without spin. Its barriers differed from our DFT code's by a mean 0.004 eV (0.6% of their mean size), and by at most 0.03."], "outcome": "The top is a saddle that was converged on DFT's forces, with a negative curvature along its mode. DFT relaxations from its two sides gave the structures before and after it. Those could stop at 0.05 eV/Å, so either may be a shelf and no true minimum.", "top_above_the_reactants_eV": {"rev-vdW-DF2": 1.25, "r²SCAN+rVV10": 1.3, "optB88-vdW": 1.23, "RPBE": 1.26, "range": "0.07 eV, 6% of their mean size (0.07 eV without RPBE)"}, "reaction_energy_eV": {"rev-vdW-DF2": 0.34, "r²SCAN+rVV10": 0.3, "optB88-vdW": 0.32, "RPBE": 0.43, "range": "0.13 eV, 37% of their mean size (0.04 eV without RPBE)", "signs": "agree"}, "rates": {"about": "By transition-state theory, at kT/h over the highest in free energy of the top and the two sides, with no tunnelling, diffusion or count of equivalent paths. Where two fragments meet, a constant is per site, and is to be multiplied by both coverages. The adsorbate's atoms vibrate harmonically on a rigid slab, with imaginary modes and those under 50 cm⁻¹ raised to that, which understates the entropy of what is loosely bound.", "°C": [200, 300, 400], "forward": {"rev-vdW-DF2_zero_point_change_to_the_top_eV": -0.09, "rev-vdW-DF2_prefactor_over_the_top_at_300_°C_per_s": "6.7e+12", "log10_rate_constant_per_s": {"rev-vdW-DF2": [0.4, 2.6, 4.2], "r²SCAN+rVV10": [-0.2, 2.1, 3.8], "optB88-vdW": [0.6, 2.7, 4.3], "RPBE": [0.2, 2.5, 4.1], "range": [0.8, 0.6, 0.5], "range_without_RPBE": [0.8, 0.6, 0.5]}}, "backward": {"rev-vdW-DF2_zero_point_change_to_the_top_eV": 0.01, "rev-vdW-DF2_prefactor_over_the_top_at_300_°C_per_s": "6.1e+12", "log10_rate_constant_per_s": {"rev-vdW-DF2": [2.9, 4.7, 5.9], "r²SCAN+rVV10": [2.0, 3.9, 5.2], "optB88-vdW": [2.9, 4.6, 5.8], "RPBE": [3.7, 5.3, 6.4], "range": [1.7, 1.4, 1.2], "range_without_RPBE": [0.9, 0.8, 0.7]}}}, "in_rev-vdW-DF2": {"apart": {"BHN(CH3)2*": "B to 3 W; H to 1 W; N to 1 W", "BH*": "B to 4 W", "N(CH3)2*": "N to 2 W"}, "along_the_path": {"before": {"eV_against_the_top_on_the_structures_mesh": -1.05, "parting_B1–N3_Å": 1.49, "bonded": "B to 3 W; H to 1 W; N to 1 W"}, "top": {"eV_against_the_top_on_the_structures_mesh": 0.0, "parting_B1–N3_Å": 2.31, "bonded": "B to 4 W; H to 1 W; N to 1 W"}, "after": {"eV_against_the_top_on_the_structures_mesh": -0.89, "parting_B1–N3_Å": 3.55, "bonded": "B to 4 W; H to 1 W; N to 2 W"}}, "at_the_top": {"bonds_to_the_slab_Å": {"B1–W(s)": [2.14, 2.17, 2.43, 2.75], "H2–W(s)": [2.13], "N3–W(s)": [2.05]}, "own_bonds_Å": {"B1–H2": 1.25, "N3–C4": 1.46, "N3–C8": 1.46}, "bader_charge_e": -0.92, "bader_charges_e": {"B1": -0.04, "N3": -1.03, "C4": 0.32, "C8": 0.32}, "work_function_eV": {"clean": 5.02, "with_it": 4.41}, "d_band_centre_of_the_bonded_atoms_when_clean_eV": 0.0, "largest_move_of_a_slab_atom_Å": 0.23, "wavenumbers_cm-1": "274i 73 106 115 195 206 282 297 324 413 520 536 584 704 911 1000 1046 1090 1112 1186 1365 1384 1396 1411 1417 1430 2181 2875 2878 2934 2937 2963 2973", "structure_Å": "B1 0.00 0.00 1.41; H2 -0.83 -0.70 2.04; N3 1.75 -1.23 2.28; C4 1.22 -2.31 3.11; H5 2.03 -3.02 3.36; H6 0.44 -2.87 2.57; H7 0.80 -1.91 4.04; C8 2.54 -0.32 3.12; H9 2.78 0.60 2.57; H10 3.49 -0.81 3.41; H11 1.99 -0.06 4.03; W(s) -1.07 -1.26 0.00; W(s) -1.94 1.39 0.03; W(s) 1.74 -1.23 0.23; W(s) 0.82 1.42 0.02"}}, "run_times": ["a search for a fragment's poses with the learned potential PET-MAD (75 atoms): 338 s on 16 vCPUs (Intel Xeon).", "a search for a step's saddles with the learned potential PET-MAD (75 atoms): 1,063 s on 16 vCPUs (AMD EPYC).", "rev-vdW-DF2 search for a saddle and its ends in our DFT code, with the learned potential PET-MAD choosing the steps (75 atoms): 2,036 s on 16 vCPUs (Intel Xeon).", "rev-vdW-DF2 relaxation of a slab in our DFT code (64 atoms): 78 s on 16 vCPUs (Intel Xeon).", "rev-vdW-DF2 single point on a slab in our DFT code, with a search for lower electronic states, 3 runs (64 to 75 atoms): 122 to 1,031 s each on 16 vCPUs (AMD EPYC, Intel Xeon).", "r²SCAN+rVV10 single point on a slab in our DFT code, with a search for lower electronic states, 2 runs (64 to 75 atoms): 151 to 152 s each on 16 vCPUs (AMD EPYC).", "optB88-vdW single point on a slab in our DFT code, with a search for lower electronic states, 2 runs (64 to 75 atoms): 45 to 76 s each on 16 vCPUs (AMD EPYC, Intel Xeon).", "RPBE single point on a slab in our DFT code, with a search for lower electronic states, 2 runs (64 to 75 atoms): 29 to 51 s each on 16 vCPUs (AMD EPYC).", "searches for saddles and their ends with a learned potential, and not DFT (75 atoms): 17 s on one shared H100.", "rev-vdW-DF2 force constants of an adsorbate by finite differences in our DFT code, 2 runs (75 atoms): 1,833 to 3,061 s each on 16 vCPUs (AMD EPYC, Intel Xeon)."]}